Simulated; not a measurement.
{"property": "hyperfine couplings of a paramagnetic defect, as ESR and ENDOR would see them", "host": "silicon", "formula": "Si", "defect": "an interstitial Sc", "symbol": "Sc_i", "charge": 1, "spin_S": "1", "method": "Every coupling is calculated by DFT, and not measured, in the plane-wave PAW program VASP 6.6.1 (a patched build), with the tensors as in Szász, Hornos, Marsman and Gali (Phys. Rev. B 88, 075202). Each is under its method's name: the screened hybrid HSE06; DD-PBE0, an unscreened hybrid with a share of 1/ε∞ = 0.089 of exact exchange (with ε∞ from HSE06 in our DFT code); the meta-GGA r²SCAN; or the GGA PBEsol. With less exact exchange a trapped carrier tends to spread further. The cell has 216 sites, on r²SCAN's lattice from our DFT code, with the Γ point alone, a cutoff of 400 eV and the PAW files Sc_sv and Si_GW. The starting structure and the spin came from an earlier search over sites, shapes and spins, in r²SCAN and HSE06 in our DFT code. HSE06 relaxed it at that spin, aiming at forces under 0.05 eV/Å. Each method was then made self-consistent at that one structure and spin, from HSE06's orbitals. To show the one k-point's error, which is probably smaller in the hybrids, PBEsol was also run on a 2×2×2 Monkhorst–Pack mesh. The contact term includes VASP's perturbative term for the core's polarisation at Sc, which VASP finds with a GGA's potential in every method. It leaves out the frozen core's polarisation at Si. No zero-field splitting is given, since this method can't give one for spins on heavier atoms or on separate anions. The calculation is scalar-relativistic, with no spin–orbit coupling, and so has no g shift and no orbital term. It has no vibrations either. Nuclear spins, moments and abundances are from EasySpin's table, after Stone (IAEA INDC(NDS)-0658 and 0650).", "lab_check": "Couplings of a host's own d metal, or of a guest like it, with spin in its d shell are hardly checked, and may be as poor as those of other transition metals. For transition-metal guests' own nuclei, the method missed its check against 28 measured couplings: HSE06's median error in a coupling's size was 39%, with 8 within 30%. DD-PBE0's was 39%, r²SCAN's 51% and PBEsol's 48%. Even the 16 d³ and d⁵ ions of V to Fe, which have little orbital moment, were all too small in size in HSE06, by 30 to 57%. The 5 d⁷ and d⁸ ions of Co, Ni and Cu, whose orbital term is left out, were all too large, by 15 to 216%. For nuclei other than transition-metal guests' own, the method passed its check against 73 measured couplings of 45 centres: HSE06's median error in a coupling's size was 7%, with 65 within 30%. DD-PBE0's was 7%, r²SCAN's 10% and PBEsol's 19%. HSE06's median error in 16 measured quadrupole couplings' sizes was 8%, and 58 of 71 centres had the point group of their source's model. Signs weren't checked, and many of the measured values were read from abstracts or from others' tables. Another 8 measured centres have no finished calculation.", "known_error": "In tests in HSE06 on a few centres, the largest coupling of the atom with the most spin changed by up to 7% in a cell twice as large (5 centres, in SiC, AlN, Si₃N₄ and HfO₂), by up to 3% with a higher cutoff and finer grids (9 centres), and by under 1% when relaxed further (10). In the first two of those tests, weaker couplings changed by up to 11% and 6%. All of those were at the Γ point. For five more centres in smaller cells of InGaZnO₄, In₂O₃ and ZnO, three of them at a mean-value point, the higher cutoff and finer grids changed none by over 4%. In narrower gaps the spin reaches further, and the errors are larger: for Se⁺ in Si, in PBEsol, 512 sites on a mesh changed the nearest Si's coupling by about 20%, and a weaker one by over a factor of two. Each PAW file was tested on a few small radicals or free ions, against all-electron X2C in PySCF in the same functional, with the coupling's operator by our own code. Each isotope below has VASP's error in a for the worst test with s-like spin, and for the worst with pure p or d spin, whose a comes from polarisation alone, where there was such a test. Those errors are percentages of the all-electron HSE06 value, and a positive one lies on the side away from zero. With p or d spin, much of r²SCAN's and PBEsol's difference from HSE06 in a is this error in the core's treatment, so b and the atoms' spins compare the functionals more fairly. The field gradients weren't tested in that way. Quadrupole couplings of B, Zn, Ga, Ge and In may be somewhat off. Searching 47 defects again, with three times the random moves, found a state that was over 0.1 eV lower at 5 of their 154 stable charges (3%), all in oxides.", "definitions": "Couplings are for H = S·A·I, with the state's whole spin S, and include the sign of the isotope's magnetic moment. The isotropic part a is the contact term. The axial part b is half of the dipolar principal value of largest size, so an axial tensor has a + 2b along its axis and a − b across it. At g = 2, 28.0 MHz splits a line by 1 mT. Vzz is the electric field gradient's principal value of largest size, and η is |Vxx − Vyy|/|Vzz|. In the methods other than HSE06, b and Vzz are from the principal values whose axes lie nearest to HSE06's. An atom's spin is the net spin, in electrons, of all the space that is nearer to it than to any other atom, so a vacancy's is shared among its neighbours. The parts by angular momentum are those within its PAW sphere, which misses much of a diffuse orbital and can take in some of a neighbour's. Places are in Å from the defect's middle. They and the axes are in the Cartesian frame of the primitive cell below. A small v is a vacancy.", "notes": ["Another state, with S = 0, was relaxed too, and in HSE06 lies 0.09 eV above this one, which is too close to tell which is the ground state.", "Spin lies in the d shell of Sc. Except in high-spin d⁵ and octahedral d³, the missing orbital term can change its couplings by up to a factor of three, or even their sign."], "structure_in_HSE06": {"in_words": "One Sc lies between the sites, with 10 Si at 2.50 to 2.82 Å.", "atoms_as_element_x_y_z_spin": ["Sc 0.00 0.00 0.00 0.56", "Si 1.42 1.46 -1.45 0.04", "Si -1.46 1.46 1.42 0.04", "Si -1.47 -1.41 -1.47 0.04", "Si 1.48 -1.46 1.48 0.06", "Si 0.02 -2.75 0.02 0.07", "Si 0.02 -0.02 2.77 0.07", "Si 2.77 -0.02 0.02 0.07", "Si -2.82 0.00 -0.01 0.11", "Si 0.00 0.00 -2.82 0.11", "Si 0.00 2.82 0.00 0.11"]}, "spin_on_all_atoms_by_element": {"HSE06": {"Sc": 0.56, "Si": 1.44}, "DD-PBE0": {"Sc": 0.48, "Si": 1.52}, "r²SCAN": {"Sc": 0.51, "Si": 1.49}, "PBEsol": {"Sc": 0.37, "Si": 1.63}, "PBEsol on the mesh": {"Sc": 0.44, "Si": 1.56}}, "isotopes": {"⁴⁵Sc": {"I": "7/2", "γ/2π_MHz/T": 10.359, "Q_barn": -0.22, "natural_abundance_percent": 100.0, "tests_on_radicals": {"with pure d spin": {"all_electron_a_in_HSE06_MHz": -230, "VASP's_error_percent": {"HSE06": 3, "r²SCAN": -24, "PBEsol": 4}}, "with s-like spin": {"all_electron_a_in_HSE06_MHz": 1569, "VASP's_error_percent": {"HSE06": -4, "r²SCAN": 1, "PBEsol": -4}}, "VASP's_error_in_b_in_HSE06_percent": 13}}, "²⁹Si": {"I": "1/2", "γ/2π_MHz/T": -8.465, "natural_abundance_percent": 4.6832, "tests_on_radicals": {"with s-like spin": {"all_electron_a_in_HSE06_MHz": -416, "VASP's_error_percent": {"HSE06": 1, "r²SCAN": -5, "PBEsol": 2}}, "with pure p spin": {"all_electron_a_in_HSE06_MHz": -145, "VASP's_error_percent": {"HSE06": 3, "r²SCAN": -15, "PBEsol": 8}}, "VASP's_error_in_b_in_HSE06_percent": -1}}}, "about_the_shells": "No symmetry was imposed on the runs. The approximate point group has those of the crystal's operations that keep the nearby atoms within 0.07 Å (0.2 Å in a flexible network, if its bonds match), and the main spins and their couplings within 15%, in HSE06 or on a mesh if one was run. Spins and tensors are averaged over it, since the supercell and its k-point often have less symmetry than the defect. Where they split like nuclei by more than that, the group found is too low. A shell is the nuclei of one element that lie about as far from the defect's middle and whose principal values match within about 5% of the largest, by symmetry or by chance. Its values are their mean, and its place, neighbours and axis are those of one of them. Only the defect's own atoms, those with the most spin and the most strongly coupled are given, and none that lies nearly as close to the defect's image in the next cell. The values are for one frozen structure, whose spin can be gathered on fewer atoms than ESR finds. A real centre that hops or tunnels between like distortions shows their average, and one on another of the host's sites may differ.", "approximate_point_group": "C3v", "shells": [{"nucleus": "⁴⁵Sc", "count": 1, "role": "the defect's own and the one with the most spin in HSE06", "place_Å": "0.00 0.00 0.00", "neighbours": "10 Si at 2.50 to 2.82 Å", "spin_on_each_atom": {"HSE06": 0.559, "DD-PBE0": 0.48, "r²SCAN": 0.508, "PBEsol": 0.367, "PBEsol on the mesh": 0.44}, "spin_in_its_sphere_in_HSE06": {"s": 0.008, "p": 0.011, "d": 0.477}, "core's_part_of_a_in_HSE06_MHz": -38.1, "axial_b_MHz": {"HSE06": -3.98, "DD-PBE0": -3.63, "r²SCAN": -3.31, "PBEsol": -2.83, "PBEsol on the mesh": -3.46}, "principal_values_in_HSE06_MHz": [-24.6, -12.7, -12.7], "axis_of_b_in_HSE06": "0.58 -0.58 0.58", "quadrupole_coupling_eQVzz/h_MHz": {"HSE06": -5.38, "DD-PBE0": -4.86, "r²SCAN": -4.38, "PBEsol": -3.87, "PBEsol on the mesh": -4.67}, "η_in_HSE06": 0.0}, {"nucleus": "²⁹Si", "count": 3, "place_Å": "-1.47 -1.41 -1.47", "from_the_nearest_atom_with_the_most_spin_Å": 2.51, "neighbours": "4 Si at 2.32 to 2.49 Å and 1 Sc at 2.51 Å", "spin_on_each_atom": {"HSE06": 0.044, "DD-PBE0": 0.043, "r²SCAN": 0.039, "PBEsol": 0.042, "PBEsol on the mesh": 0.049}, "spin_in_its_sphere_in_HSE06": {"s": 0.005, "p": -0.004, "d": 0.009}, "isotropic_a_MHz": {"HSE06": -25.7, "DD-PBE0": -27.6, "r²SCAN": -22.2, "PBEsol": -29.8, "PBEsol on the mesh": -27.0}, "axial_b_MHz": {"HSE06": -1.89, "DD-PBE0": -1.42, "r²SCAN": -2.01, "PBEsol": -0.83, "PBEsol on the mesh": -1.04}, "principal_values_in_HSE06_MHz": [-29.5, -24.1, -23.6], "axis_of_b_in_HSE06": "0.62 0.47 0.62"}, {"nucleus": "²⁹Si", "count": 6, "place_Å": "4.10 -1.37 -1.37", "from_the_nearest_atom_with_the_most_spin_Å": 4.53, "neighbours": "4 Si at 2.35 to 2.36 Å", "spin_on_each_atom": {"HSE06": 0.011, "DD-PBE0": 0.012, "r²SCAN": 0.011, "PBEsol": 0.012, "PBEsol on the mesh": 0.012}, "spin_in_its_sphere_in_HSE06": {"s": 0.003, "d": 0.001}, "isotropic_a_MHz": {"HSE06": -12.3, "DD-PBE0": -13.2, "r²SCAN": -12.3, "PBEsol": -14.3}, "axial_b_MHz": {"HSE06": -0.18, "DD-PBE0": -0.15, "r²SCAN": -0.11, "PBEsol": -0.11, "PBEsol on the mesh": -0.2}, "principal_values_in_HSE06_MHz": [-12.7, -12.2, -12.1], "axis_of_b_in_HSE06": "0.69 -0.53 -0.50"}, {"nucleus": "²⁹Si", "count": 3, "place_Å": "0.00 0.00 -2.82", "from_the_nearest_atom_with_the_most_spin_Å": 2.82, "neighbours": "4 Si at 2.34 to 2.45 Å and 1 Sc at 2.82 Å", "spin_on_each_atom": {"HSE06": 0.105, "DD-PBE0": 0.099, "r²SCAN": 0.104, "PBEsol": 0.087, "PBEsol on the mesh": 0.089}, "spin_in_its_sphere_in_HSE06": {"s": 0.001, "p": 0.029, "d": 0.002}, "isotropic_a_MHz": {"HSE06": -2.24, "DD-PBE0": -1.1, "r²SCAN": -4.49, "PBEsol": -1.32, "PBEsol on the mesh": -2.5}, "axial_b_MHz": {"HSE06": -4.72, "DD-PBE0": -4.38, "r²SCAN": -4.85, "PBEsol": -3.71, "PBEsol on the mesh": -3.75}, "principal_values_in_HSE06_MHz": [-11.7, 3.01, 1.94], "axis_of_b_in_HSE06": "0.71 0.71 0.00"}, {"nucleus": "²⁹Si", "count": 3, "place_Å": "-2.79 -2.79 -2.79", "from_the_nearest_atom_with_the_most_spin_Å": 4.83, "neighbours": "4 Si at 2.32 to 2.35 Å", "spin_on_each_atom": {"HSE06": 0.004, "DD-PBE0": 0.006, "r²SCAN": 0.004, "PBEsol": 0.009, "PBEsol on the mesh": 0.009}, "spin_in_its_sphere_in_HSE06": {"s": 0.002, "p": -0.003, "d": 0.001}, "isotropic_a_MHz": {"HSE06": -9.06, "DD-PBE0": -8.86, "r²SCAN": -8.75, "PBEsol": -7.84, "PBEsol on the mesh": -7.78}, "axial_b_MHz": {"HSE06": 0.23, "DD-PBE0": 0.13, "r²SCAN": 0.21, "PBEsol": 0.04, "PBEsol on the mesh": 0.08}, "principal_values_in_HSE06_MHz": [-9.39, -9.19, -8.6], "axis_of_b_in_HSE06": "0.43 0.79 0.43"}, {"nucleus": "²⁹Si", "count": 3, "place_Å": "4.11 -4.11 1.35", "from_the_nearest_atom_with_the_most_spin_Å": 5.97, "neighbours": "4 Si at 2.35 to 2.36 Å", "spin_on_each_atom": {"HSE06": 0.006, "DD-PBE0": 0.006, "r²SCAN": 0.007, "PBEsol": 0.007, "PBEsol on the mesh": 0.008}, "spin_in_its_sphere_in_HSE06": {"s": 0.002, "p": 0.001}, "isotropic_a_MHz": {"HSE06": -8.8, "DD-PBE0": -9.42, "r²SCAN": -9.5, "PBEsol": -10.5, "PBEsol on the mesh": -9.49}, "axial_b_MHz": {"HSE06": -0.18, "DD-PBE0": -0.18, "r²SCAN": -0.19, "PBEsol": -0.18, "PBEsol on the mesh": -0.18}, "principal_values_in_HSE06_MHz": [-9.16, -8.69, -8.56], "axis_of_b_in_HSE06": "0.66 -0.66 -0.36"}, {"nucleus": "²⁹Si", "count": 1, "place_Å": "1.48 -1.46 1.47", "from_the_nearest_atom_with_the_most_spin_Å": 2.55, "neighbours": "4 Si at 2.31 to 2.44 Å and 1 Sc at 2.55 Å", "spin_on_each_atom": {"HSE06": 0.055, "DD-PBE0": 0.051, "r²SCAN": 0.049, "PBEsol": 0.046, "PBEsol on the mesh": 0.056}, "spin_in_its_sphere_in_HSE06": {"s": -0.001, "p": 0.003, "d": 0.006}, "isotropic_a_MHz": {"HSE06": 6.09, "DD-PBE0": 5.48, "r²SCAN": 9.16, "PBEsol": 3.56, "PBEsol on the mesh": 3.59}, "axial_b_MHz": {"HSE06": 0.17, "DD-PBE0": 0.23, "r²SCAN": 0.14, "PBEsol": 0.28, "PBEsol on the mesh": 0.39}, "principal_values_in_HSE06_MHz": [6.44, 5.91, 5.91], "axis_of_b_in_HSE06": "0.58 -0.58 0.58"}, {"nucleus": "²⁹Si", "count": 3, "place_Å": "2.77 -0.02 0.02", "from_the_nearest_atom_with_the_most_spin_Å": 2.77, "neighbours": "4 Si at 2.35 to 2.48 Å and 1 Sc at 2.77 Å", "spin_on_each_atom": {"HSE06": 0.072, "DD-PBE0": 0.069, "r²SCAN": 0.071, "PBEsol": 0.062, "PBEsol on the mesh": 0.065}, "spin_in_its_sphere_in_HSE06": {"s": -0.001, "p": 0.009, "d": 0.004}, "isotropic_a_MHz": {"HSE06": 4.05, "DD-PBE0": 3.56, "r²SCAN": 2.65, "PBEsol": 2.26, "PBEsol on the mesh": 1.06}, "axial_b_MHz": {"HSE06": -1.67, "DD-PBE0": -1.53, "r²SCAN": -1.77, "PBEsol": -1.24, "PBEsol on the mesh": -1.43}, "principal_values_in_HSE06_MHz": [6.21, 5.24, 0.71], "axis_of_b_in_HSE06": "0.50 -0.61 0.61"}], "agreement_between_methods": {"about": "Each is against HSE06. The overlap is 1 − Σ|s − s′|/Σ(|s| + |s′|) over all atoms, and is 1 where their spins are the same. The counts and the mean are over the shells above that have a principal value of 5 MHz or more in HSE06, and the mean is of the changes' sizes, in the principal value whose axis lies nearest to that of HSE06's largest.", "DD-PBE0": {"overlap_of_the_atoms'_spins": 0.94, "shells_with_the_same_sign_of_a": "8 of 8", "same_strongest_shell": true, "mean_change_in_the_largest_principal_value_percent": 9}, "r²SCAN": {"overlap_of_the_atoms'_spins": 0.95, "shells_with_the_same_sign_of_a": "7 of 8", "same_strongest_shell": true, "mean_change_in_the_largest_principal_value_percent": 29}, "PBEsol": {"overlap_of_the_atoms'_spins": 0.85, "shells_with_the_same_sign_of_a": "8 of 8", "same_strongest_shell": true, "mean_change_in_the_largest_principal_value_percent": 24}}, "host_crystal": {"space_group": "Fd-3m", "primitive_cell_Å": ["0.0000 2.7221 -2.7221", "-2.7221 -2.7221 0.0000", "0.0000 2.7221 2.7221"], "supercell_matrix": [[-3, -6, -3], [-3, 0, 3], [-3, 0, -3]], "nearest_image_Å": 16.3}, "run_times": ["a rough start in PBEsol or PBEsol+U, an HSE06 relaxation, and the couplings in HSE06 and then in the three other methods, and in PBEsol on a mesh, in VASP (217 atoms): 6,175 s on 32 vCPUs (AMD EPYC).", "a rough start in PBEsol or PBEsol+U and an HSE06 relaxation of the other state, in VASP (217 atoms): 3,468 s on 32 vCPUs (Intel Xeon)."]}